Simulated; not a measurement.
{"formula": "SrAg2FeF8", "space_group": "P2/m", "property": "refractive index and optical absorption", "method": {"name": "r²SCAN+U by independent particles, moved to HSE06's gap, without excitons, local fields, phonons or spin–orbit coupling", "program": "dft", "known_error": "We have no test on magnets, and in our tests on 54 other crystals with direct gaps over 1.2 eV, it missed the refractive index measured below the gap by 3% on average."}, "notes": ["Those differ slightly, which adds to the error of any difference between the runs, and can by itself fail a check.", "HSE06 can hold up moments and open a false gap in a compound that is really a metal, as many with one d electron or a mixed valence are.", "The onsets share the error of HSE06's gap. In our tests on 44 magnetic insulators of 3d metals, HSE06 missed the measured gap, mostly an edge of absorption, by 0.7 eV on average, and was usually too wide.", "The remaining notes are on the crystal's structure and ground state.", "r²SCAN+U can choose the wrong magnetic order, or give one to a crystal that really has none."], "caution": "Some of these results are doubtful; see the notes after them.", "structure": {"cell": {"a": 4.524, "b": 7.098, "c": 5.365, "beta": 95.77}, "sites": [["Ag", "2i", 0, 0.2602, 0], ["Sr", "1g", 0.5, 0, 0.5], ["Fe", "1h", 0.5, 0.5, 0.5], ["F", "2m", 0.0268, 0, 0.2402], ["F", "2n", 0.1283, 0.5, 0.2758], ["F", "4o", 0.3924, 0.2948, 0.7139]], "relaxed_in": "r²SCAN+U (U = 2.5 eV on Fe)", "starting_structure": "a calculated one from the Alexandria database"}, "values": {"refractive_index_at_long_wavelengths": 2.19, "electronic_permittivity": 5.31, "refractive_index_at_589_nm": 1.47, "refractive_index_at_589_nm_by_polarisation": {"along b": 1.0, "at 15° from a": 1.62, "at 21° from c": 1.78}, "birefringence_at_long_wavelengths": 1.571, "birefringence_at_589_nm": 0.776, "abbe_number": null, "onset_of_direct_absorption_at_1_per_μm_eV": 0.86, "onset_above_band_gap_eV": 0.0, "onset_of_direct_absorption_at_10_per_μm_eV": 0.93, "direct_absorption_at_589_nm_per_μm": 1.2, "efficiency_of_an_ideal_solar_cell_0.5_μm_thick_by_direct_absorption_percent": 24.4}, "ground_state": {"method": "r²SCAN+U", "program": "dft", "energy_above_hull_meV_per_atom": 59, "magnetic_order": "antiferromagnetic"}, "notes_on_the_results": {"notes": ["Every transition is moved up by 0.46 eV, which makes the least direct gap 0.86 eV, as in HSE06. That is also its band gap.", "The transition across r²SCAN+U's least direct gap is weak: its Kane energy 2|p|²/m is 0.15 eV, as a mean over polarisations. No transition at that point up to 3.0 eV higher has a mean Kane energy of 1 eV. But absorption is strong just above that gap, so the transition across the least direct gap doesn't describe the edge.", "Some polarisation reaches 1 per μm at 0.86 eV, and at 1.29 eV all of them do, a spread of 0.43 eV. The first polarisation lies along b and the last at 24° from a, 90° apart.", "Up to 8 eV, the mean ε₂, smoothed by 0.1 eV, has 5 peaks, of which the lowest in energy and the most prominent are 12 at 1.0 eV, 1.6 at 3.5 eV, 1.7 at 4.5 eV and 0.74 at 5.7 eV.", "Light of 589 nm lies above the direct gap, so the index there is the real part of a complex one, which we haven't tested and which can change fast with the wavelength. The mean index rises by 0.3081 from 656 to 486 nm, for an Abbe number of 1.5, which doesn't count, since the crystal absorbs at or near those wavelengths.", "The mean indices, the absorption, its onsets and the efficiency are from n and k averaged over the three principal polarisations, whose permittivities are the eigenvalues of the complex tensor. The electronic permittivity is the mean of those eigenvalues in the static limit, and so needn't be the mean index squared. At 589 nm the three polarisations have indices of 1.00, 1.62 and 1.78, and coefficients 4πk/λ of 1.3, 0.23 and 2.1 per μm. The onsets that are given for single polarisations are for linear ones, which needn't be these. Where the polarisations differ much, a real film or powder can be far from their mean, depending on its grains' size and orientation.", "Sunlight (AM1.5G) offers 52.1 mA/cm² above the band gap of 0.86 eV, of which a film 500 nm thick on a mirror, with no reflection at its front, absorbs 46.2. With only the radiative loss of a perfect absorber with that gap, a film's efficiency would be 24.4%. That is as uncertain as the absorption near the edge.", "Part of the solar current comes from photon energies at which a polarisation has a negative ε₁, and a flat face would reflect over 90% of its light. Leaving those k out would lower the efficiency from 24.4 to 21.1%.", "The shift exceeds the gap that it corrects, so the strength of the absorption near the edge is uncertain. Where that absorption is strong, the index is uncertain too, even at long wavelengths. In a magnet one shift for all transitions is crude, and those within an ion's own shell, which colour many such crystals, are missing.", "The remaining notes are on the crystal's structure and ground state.", "The crystal has moments on Ag, which has no U, and in our tests on such compounds the gap in r²SCAN+U was typically a third of HSE06's."]}, "run_times": {"this_property": ["HSE06 single point with band energies (24 atoms, 24 k-points, bands at 4 k-points, spin-polarised): 61 s on 16 vCPUs (AMD EPYC).", "PBEsol+U single point, 2 runs (24 atoms, 8 k-points, spin-polarised): 13 to 15 s each on 4 vCPUs (AMD EPYC).", "PBEsol+U search for the lowest filling of the orbitals (24 atoms, 8 k-points, spin-polarised, light settings): 19 s on 4 vCPUs (AMD EPYC).", "HSE06 single point with band energies (24 atoms, 24 k-points, bands at 4 k-points, spin-polarised): 5.3 min on 16 vCPUs (AMD EPYC).", "r²SCAN+U single point with independent-particle optics, 2 runs (24 atoms, 120 k-points, spin-polarised): 36 s (1 k-point for the optics, 48 empty bands) and 31 min (93 empty bands, k·p interpolation between the k-points) on 16 vCPUs (AMD EPYC).", "Together these used 10 vCPU-hours."]}}